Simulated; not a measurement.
{"formula": "C2H10As2N2O4", "space_group": "C2/c", "property": "phonon spectrum", "method": {"name": "harmonic phonons by finite displacements in r²SCAN+rVV10", "program": "The DFT code for the forces and phonopy 4.13 for the interpolation, with our own scripts for the force constants and sums", "known_error": "In our tests of r²SCAN on insulators without moments, the highest optical frequency at Γ, without any longitudinal shift, was typically 1.3% from the measured one (91 crystals) and the entropy at 298 K 1.2% (62), with nine in ten within about 6 and 4%, but one soft polar mode was 30% too low."}, "notes": ["The force constants are from frozen waves at 6 distinct wavevectors, on a superlattice that is at least 9 Å across.", "The LO–TO splitting is from Born charges and ε∞ found by perturbation theory with r²SCAN.", "The optical frequencies at Γ are without the shift of the longitudinal modes.", "The sums over the modes are given whether or not the crystal survives to each temperature, and leave out anharmonicity and thermal expansion.", "An instability between the calculated wavevectors could be missed, as could a weak one to a uniform strain.", "The Debye temperature is that of a Debye spectrum with the same mean frequency, and can lie far from the usual one, which rests on the sound waves.", "Wavevectors q are in the reciprocal axes of the conventional cell.", "The remaining notes are on the crystal's structure and ground state.", "The gap in r²SCAN+rVV10 is typically 20 to 30% too narrow, by our tests."], "caution": "Some of these results are doubtful; see the notes after them.", "structure": {"cell": {"a": 17.807, "b": 4.656, "c": 12.819, "beta": 133.5}, "sites": [["C", "8f", 0.0412, 0.0017, 0.2473], ["H", "8f", 0.034, 0.1871, 0.6904], ["H", "8f", 0.0343, 0.193, 0.1918], ["H", "8f", 0.1514, 0.1834, 0.451], ["H", "8f", 0.1517, 0.1881, 0.9489], ["H", "8f", 0.2048, 0.0024, 0.401], ["As", "8f", 0.1661, 0.4746, 0.1547], ["O", "8f", 0.1612, 0.4979, 0.5163], ["O", "8f", 0.2008, 0.0973, 0.1981], ["N", "8f", 0.1438, -0.0003, 0.3956]], "relaxed_in": "r²SCAN+rVV10", "starting_structure": "a measured one from the Crystallography Open Database"}, "values": {"has_imaginary_modes": null, "highest_frequency_cm-1": 3126, "optical_frequencies_at_gamma_cm-1": [18, 41, 46, 50, 65, 90, 90, 92, 93, 100, 123, 124, 147, 147, 151, 152, 157, 173, 173, 179, 189, 216, 231, 244, 245, 249, 252, 308, 311, 341, 347, 362, 371, 374, 382, 391, 392, 448, 448, 502, 503, 540, 546, 568, 569, 635, 658, 662, 671, 687, 691, 772, 772, 779, 792, 792, 797, 938, 957, 1000, 1008, 1046, 1051, 1076, 1078, 1101, 1111, 1113, 1144, 1238, 1260, 1291, 1296, 1358, 1362, 1367, 1372, 1376, 1388, 1424, 1436, 1498, 1499, 1511, 1513, 1591, 1593, 1593, 1599, 1666, 1669, 1672, 1677, 1689, 1694, 1735, 1740, 2647, 2647, 2647, 2648, 2776, 2783, 2796, 2846, 3033, 3035, 3046, 3047, 3069, 3079, 3080, 3080, 3080, 3103, 3104, 3110], "highest_longitudinal_frequency_at_gamma_cm-1": 3126, "frequencies_at_zone_boundary_cm-1": {"q = (1, 0, 1/2)": [21, 21, 33, 33, 44, 44, 65, 65, 88, 88, 92, 92, 114, 114, 139, 139, 148, 148, 150, 150, 172, 172, 185, 185, 231, 231, 244, 244, 249, 249, 309, 309, 347, 347, 372, 372, 378, 378, 396, 396, 449, 449, 502, 502, 547, 547, 569, 569, 652, 652, 661, 661, 690, 690, 772, 772, 792, 792, 801, 801, 947, 947, 1004, 1004, 1049, 1049, 1077, 1077, 1106, 1106, 1126, 1126, 1253, 1253, 1293, 1293, 1362, 1362, 1367, 1367, 1384, 1384, 1430, 1430, 1498, 1498, 1512, 1512, 1592, 1592, 1597, 1597, 1668, 1668, 1675, 1675, 1692, 1692, 1738, 1738, 2646, 2646, 2648, 2648, 2778, 2778, 2823, 2823, 3034, 3034, 3047, 3047, 3074, 3074, 3080, 3080, 3104, 3104, 3119, 3119], "q = (0, 0, 1/2)": [22, 22, 29, 29, 38, 38, 72, 72, 92, 92, 94, 94, 105, 105, 114, 114, 156, 156, 163, 163, 183, 183, 187, 187, 225, 225, 234, 234, 252, 252, 309, 309, 347, 347, 371, 371, 375, 375, 392, 392, 448, 448, 500, 500, 548, 548, 568, 568, 661, 661, 690, 690, 694, 694, 774, 774, 792, 792, 792, 792, 947, 947, 1004, 1004, 1049, 1049, 1077, 1077, 1106, 1106, 1128, 1128, 1250, 1250, 1293, 1293, 1362, 1362, 1367, 1367, 1384, 1384, 1430, 1430, 1499, 1499, 1512, 1512, 1592, 1592, 1598, 1598, 1667, 1667, 1675, 1675, 1692, 1692, 1738, 1738, 2646, 2646, 2648, 2648, 2780, 2780, 2851, 2851, 3034, 3034, 3047, 3047, 3071, 3071, 3080, 3080, 3097, 3097, 3104, 3104], "q = (1, 0, 0)": [27, 28, 31, 40, 46, 56, 64, 86, 91, 92, 93, 94, 106, 106, 111, 124, 133, 145, 169, 179, 181, 182, 185, 194, 216, 223, 231, 238, 251, 254, 308, 311, 344, 354, 360, 371, 379, 383, 389, 396, 448, 449, 495, 502, 540, 555, 568, 569, 658, 664, 664, 681, 687, 692, 767, 779, 786, 792, 792, 810, 938, 958, 1000, 1008, 1048, 1050, 1077, 1077, 1101, 1111, 1112, 1141, 1240, 1266, 1291, 1296, 1358, 1362, 1367, 1373, 1376, 1388, 1426, 1429, 1498, 1499, 1512, 1513, 1592, 1594, 1595, 1598, 1664, 1672, 1673, 1677, 1690, 1692, 1735, 1740, 2646, 2647, 2648, 2648, 2780, 2787, 2811, 2845, 3033, 3034, 3047, 3048, 3073, 3080, 3080, 3081, 3103, 3104, 3104, 3107], "q = (1/2, 1/2, 0)": [62, 65, 67, 69, 73, 76, 78, 82, 93, 95, 105, 109, 122, 124, 133, 136, 151, 152, 162, 165, 177, 190, 211, 213, 225, 232, 265, 265, 288, 292, 317, 321, 336, 344, 360, 366, 394, 396, 404, 410, 485, 486, 488, 488, 499, 500, 622, 625, 626, 629, 677, 677, 680, 685, 774, 775, 778, 782, 804, 809, 948, 948, 1011, 1011, 1046, 1046, 1075, 1075, 1111, 1111, 1128, 1128, 1249, 1249, 1300, 1300, 1361, 1362, 1371, 1372, 1389, 1389, 1423, 1423, 1483, 1485, 1502, 1504, 1586, 1586, 1593, 1593, 1662, 1663, 1666, 1669, 1713, 1714, 1720, 1720, 2709, 2710, 2738, 2738, 2760, 2763, 2787, 2787, 3034, 3034, 3047, 3047, 3075, 3075, 3080, 3080, 3085, 3086, 3104, 3104], "q = (1/2, 1/2, 1/2)": [63, 65, 67, 69, 74, 74, 78, 86, 89, 93, 109, 111, 122, 124, 125, 142, 148, 153, 158, 159, 185, 186, 209, 214, 227, 230, 268, 270, 286, 288, 323, 326, 329, 338, 360, 363, 397, 402, 403, 406, 484, 486, 486, 490, 499, 500, 622, 625, 627, 629, 676, 677, 682, 684, 774, 775, 780, 780, 806, 807, 947, 948, 1011, 1011, 1046, 1046, 1075, 1075, 1111, 1112, 1127, 1127, 1249, 1250, 1300, 1300, 1359, 1362, 1371, 1374, 1388, 1389, 1423, 1424, 1484, 1484, 1503, 1503, 1585, 1589, 1590, 1593, 1662, 1663, 1667, 1668, 1712, 1716, 1717, 1721, 2705, 2721, 2722, 2748, 2758, 2768, 2775, 2795, 3034, 3034, 3047, 3047, 3074, 3075, 3080, 3080, 3085, 3086, 3104, 3104]}, "dispersion_cm-1": {"(ζ, 0, 0)": {"ζ = 0": [0, 0, 0, 18, 41, 46, 50, 65, 90, 90, 92, 93, 100, 124, 129, 147, 147, "…", 3080, 3100, 3103, 3104, 3110], "ζ = 1/2*": [18, 20, 24, 28, 46, 50, 64, 66, 87, 92, 94, 98, 100, 113, 125, "…", 3080, 3102, 3103, 3104, 3110], "ζ = 1": [27, 28, 31, 40, 46, 56, 64, 86, 91, 91, 93, 94, 106, 106, 111, 124, "…", 3081, 3103, 3104, 3104, 3107]}, "(0, ζ, 0)": {"ζ = 0": [0, 0, 0, 18, 41, 46, 50, 65, 90, 91, 92, 93, 100, 123, 124, 147, 151, "…", 3080, 3080, 3103, 3104, 3110], "ζ = 1/2*": [62, 63, 68, 68, 74, 75, 77, 85, 93, 95, 103, 109, 120, 128, 134, "…", 3081, 3085, 3086, 3104, 3104], "ζ = 1": [27, 28, 31, 40, 46, 56, 64, 86, 91, 91, 93, 94, 106, 106, 111, 124, "…", 3081, 3103, 3104, 3104, 3107]}, "(0, 0, ζ)": {"ζ = 0": [0, 0, 0, 18, 41, 46, 50, 65, 90, 90, 92, 93, 100, 124, 126, 147, 147, "…", 3080, 3080, 3103, 3104, 3110], "ζ = 1/4*": [13, 15, 24, 26, 42, 42, 53, 74, 89, 92, 93, 96, 97, 113, 120, "…", 3080, 3087, 3103, 3104, 3106], "ζ = 1/2": [22, 22, 29, 29, 38, 38, 72, 72, 92, 92, 94, 94, 105, 105, 114, 114, 156, 156, 163, 163, 183, 183, 187, 187, 225, 225, 234, 234, 252, 252, "…", 3047, 3047, 3071, 3071, 3080, 3080, 3097, 3097, 3104, 3104]}}, "density_of_states": {"bin_width_cm-1": 200, "percent_of_modes": [19, 13, 7, 10, 3, 8, 8, 8, 7, 0, 0, 0, 0, 6, 1, 10]}, "mean_frequency_cm-1": 1119, "mean_frequency_by_element_cm-1": {"C": 821, "H": 1723, "As": 226, "O": 404, "N": 716}, "debye_temperature_of_the_mean_frequency_K": 2146, "widest_gap_cm-1": 906, "branch_groups": [{"branches": 30, "range_cm-1": [0, 292], "kinetic_energy_percent": {"As": 29, "O": 26, "N": 18, "C": 15, "H": 12}}, {"branches": 10, "range_cm-1": [307, 417], "kinetic_energy_percent": {"O": 62, "N": 14, "As": 11}}, {"branches": 6, "range_cm-1": [448, 555], "kinetic_energy_percent": {"O": 50, "N": 21, "As": 17}}, {"branches": 8, "range_cm-1": [568, 713], "kinetic_energy_percent": {"H": 49, "O": 44}}, {"branches": 6, "range_cm-1": [765, 813], "kinetic_energy_percent": {"O": 56, "H": 32}}, {"branches": 2, "range_cm-1": [938, 958], "kinetic_energy_percent": {"C": 48, "H": 43}}, {"branches": 2, "range_cm-1": [1000, 1012], "kinetic_energy_percent": {"H": 80, "C": 20}}, {"branches": 2, "range_cm-1": [1045, 1052], "kinetic_energy_percent": {"C": 39, "N": 36, "H": 24}}, {"branches": 2, "range_cm-1": [1075, 1078], "kinetic_energy_percent": {"C": 48, "H": 29, "N": 24}}, {"branches": 4, "range_cm-1": [1101, 1145], "kinetic_energy_percent": {"H": 88}}, {"branches": 2, "range_cm-1": [1238, 1266], "kinetic_energy_percent": {"H": 61, "C": 27, "N": 11}}, {"branches": 2, "range_cm-1": [1291, 1300], "kinetic_energy_percent": {"H": 76, "C": 22}}, {"branches": 6, "range_cm-1": [1358, 1390], "kinetic_energy_percent": {"H": 81}}, {"branches": 2, "range_cm-1": [1422, 1436], "kinetic_energy_percent": {"H": 63, "C": 35}}, {"branches": 4, "range_cm-1": [1483, 1513], "kinetic_energy_percent": {"H": 93}}, {"branches": 4, "range_cm-1": [1585, 1599], "kinetic_energy_percent": {"H": 89, "N": 11}}, {"branches": 4, "range_cm-1": [1660, 1679], "kinetic_energy_percent": {"H": 97}}, {"branches": 4, "range_cm-1": [1689, 1740], "kinetic_energy_percent": {"H": 98}}, {"branches": 8, "range_cm-1": [2646, 2861], "kinetic_energy_percent": {"H": 92}}, {"branches": 2, "range_cm-1": [3033, 3035], "kinetic_energy_percent": {"H": 95}}, {"branches": 2, "range_cm-1": [3046, 3048], "kinetic_energy_percent": {"H": 95}}, {"branches": 8, "range_cm-1": [3069, 3126], "kinetic_energy_percent": {"H": 92}}], "zero_point_energy_meV_per_atom": 208.0, "vibrational_free_energy_meV_per_atom": {"50 K": 208, "100 K": 206, "200 K": 200, "298 K": 189, "600 K": 137, "1000 K": 30}, "vibrational_entropy_J_per_K_mol_atoms": {"50 K": 1.7, "100 K": 4.2, "200 K": 8.5, "298 K": 12.1, "600 K": 21.0, "1000 K": 29.9}, "isochoric_heat_capacity_J_per_K_mol_atoms": {"50 K": 2.5, "100 K": 4.8, "200 K": 7.9, "298 K": 10.2, "600 K": 15.4, "1000 K": 19.3}, "isochoric_specific_heat_at_298_K_J_per_g_K": 0.74, "mean_on_site_force_constant_N_per_m": {"C": 848, "H": 225, "As": 409, "O": 211, "N": 899}, "rms_displacement_along_one_axis_at_298_K_Å": null, "rms_displacement_along_one_axis_at_0_K_Å": null, "rms_displacement_by_axis_at_298_K_Å": null}, "ground_state": {"method": "r²SCAN+rVV10", "program": "dft", "energy_above_hull_meV_per_atom": 93, "magnetic_order": "none"}, "notes_on_the_results": {"notes": ["No mode is imaginary at the wavevectors that were calculated. Between them the interpolation dips to 37i cm⁻¹ in a few modes, which is probably its own error. Calculated directly at q = (1/5, 1/5, 0), where it gave 36i, the lowest mode is 26 cm⁻¹. The interpolation dips at q = (5/6, 1/6, −5/6) too, where there is no direct result.", "The zone's boundary is listed only where a wave doubles the cell. The softest mode there has 70% of its kinetic energy on As and 19% on O.", "The displacements are unsettled and may be far off, and the sums at 50 to 200 K are less sure than the rest, since they rest on the longest waves, which the interpolation makes too soft.", "A mode at Γ or on the zone's boundary is too soft, beside the calculation's noise, to be sure of its frequency or that it's real.", "The dispersion's lines are in the reciprocal axes of the conventional cell, and run from Γ up to the wave that doubles the primitive cell. A point with * is interpolated, which is least sure for the lowest branches, and can make a real mode imaginary. At ζ = 0 the longitudinal modes have their shift for that direction. On a superlattice under 10 Å across, a low mode with * can be off by half or more, as one was in our test of HfVGe. Here the interpolation may well make the lowest modes too soft. Only the lowest and the highest modes are listed, and … stands for the rest."]}, "run_times": {"this_property": ["r²SCAN+rVV10 single point, 333 runs: from 4 s (40 atoms, 24 k-points) to 3.4 min (200 atoms, 9 k-points) on 16 vCPUs, summing to 2.1 h.", "r²SCAN DFPT permittivity and Born charges with their ground state (40 atoms, 24 k-points, further k-points of its own for the field's response): 10 s on 16 vCPUs (AMD EPYC).", "phonopy, phonon spectrum and thermal properties from given force constants (40 atoms): 30 s on 4 vCPUs (AMD EPYC).", "phonopy, phonon density of states from given force constants (40 atoms): 10 s on 4 vCPUs (AMD EPYC).", "phonopy, phonon dispersion from given force constants (40 atoms): 2 s on 4 vCPUs (AMD EPYC).", "Together these used 33 vCPU-hours."]}}